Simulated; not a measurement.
{"formula": "K2HgBr4", "space_group": "Pbam", "property": "relaxed structure and formation energy", "method": {"name": "r²SCAN+rVV10", "program": "dft"}, "notes": ["A learned potential took the relaxation's first steps, and DFT finished it. No distortion of lower symmetry was looked for, except any that an order of spins or orbitals brings, so the crystal may be unstable against one.", "The values with spin–orbit coupling rest on a further run, with no atom moved. All the others leave it out.", "The hull is built from a list of measured and predicted phases of these elements, in the same method. Most of those were relaxed by a learned potential and then loosely by DFT, which in a few left the potential's cell as it was.", "A label such as Br1 counts that element's sites, in the structure's order.", "The formation energy is relative to bcc K, solid Hg and solid Br₂.", "The gap of a halide in r²SCAN+rVV10 is typically 25 to 35% too narrow, by our tests."], "values": {"formation_energy_eV_per_atom": -1.369, "energy_above_hull_meV_per_atom": 11, "cohesive_energy_eV_per_atom": 2.59, "band_gap_eV": 2.23, "gap_is_direct": false, "least_direct_gap_eV": 2.46, "density_g_per_cm3": 4.34, "volume_Å3_per_atom": 32.7, "magnetic_order": "none", "formation_energy_with_spin_orbit_eV_per_atom": -1.364, "band_gap_with_spin_orbit_eV": 2.19, "least_direct_gap_with_spin_orbit_eV": 2.4, "dimensions_of_bonding": 3, "is_polar": false, "nearest_neighbours_Å": {"Hg–Br": 2.6, "K–Br": 3.27}, "neighbours": {"K": "7 Br at 3.27 to 3.40 Å", "Hg": "6 Br (2 at 2.60 and 4 at 3.05 Å, the nearest two 180° apart)", "Br1": "2 Hg at 3.05 Å and 3 K (1 at 3.28, 1 at 3.29 and 1 at 3.40 Å)", "Br2": "1 Hg at 2.60 Å and 4 K at 3.27 Å"}, "lowest_mixture_of_other_formulas": [{"formula": "K4HgBr6", "space_group": "P4/mnc", "share_of_atoms": 0.524, "formation_energy_eV_per_atom": -1.602, "structure_is_by_analogy": true}, {"formula": "KHgBr3", "space_group": "Pnma", "share_of_atoms": 0.476, "formation_energy_eV_per_atom": -1.136, "structure_is_by_analogy": true}], "energy_above_that_mixture_meV_per_atom": 11}, "measured": ["Measured on K2HgBr4 (phase not stated): formation enthalpy -963.6 kJ/mol."], "structure": {"cell": {"a": 8.118, "b": 12.317, "c": 4.579}, "sites": [["K", "4g", 0.0932, 0.3213, 0], ["Hg", "2b", 0, 0, 0.5], ["Br", "4g", 0.2298, 0.0604, 0], ["Br", "4h", 0.1211, 0.8049, 0.5]], "relaxed_in": "r²SCAN+rVV10", "before_relaxation": {"source": "a guess, made by putting other elements into another crystal's structure, and relaxing or resizing it with learned potentials", "space_group": "Pbam", "cell": {"a": 8.16, "b": 12.409, "c": 4.701}, "sites": [["K", "4g", 0.0956, 0.3198, 0], ["Hg", "2b", 0, 0, 0.5], ["Br", "4g", 0.231, 0.0603, 0], ["Br", "4h", 0.1177, 0.8073, 0.5]]}}, "notes_on_the_results": {"notes": ["Through its 6 Br, Hg shares edges with 2 Hg. That count leaves out K.", "Another structure of this formula, one built by analogy with a form of K₂ZnBr₄, in space group P2_1, lies 9 meV per atom above the crystal.", "The relaxed crystal is itself among the listed phases, one built by analogy with a form of K₂HgCl₄.", "No moments survive from a start with parallel spins.", "The band gap is indirect, from the zone-boundary point k = (0, 0, 0.5) to Γ. The least direct gap lies at Γ. Here k is in the reciprocal axes of the conventional cell."], "on_the_method": {"known_error": "On compounds with a large volume per atom in our tests, it missed measured formation enthalpies by 0.06 eV per atom and volumes by 1.7% on average. Its competing phases and elements may have used any of our builds. Put on one zero, their energies agreed within 0.13 meV per atom in nine of ten, but about one magnetic run in fifty ended in another state."}}, "run_times": {"relaxation_and_ground_state": ["The learned potential PET-MAD, first guess at the structure, which DFT may not use (14 atoms): 14 s on 4 vCPUs (AMD EPYC).", "r²SCAN+rVV10 single point, 3 runs (14 atoms): from 18 s (16 k-points) to 37 s (96 k-points) on 4 vCPUs (Intel Xeon), summing to 83 s.", "r²SCAN+rVV10 relaxation (14 atoms, 24 k-points, 6 steps): 6 s on 16 vCPUs (AMD EPYC).", "r²SCAN+rVV10 single point with band energies (14 atoms, 24 k-points, bands at 44 k-points): 13 s on 16 vCPUs (Intel Xeon).", "r²SCAN+rVV10 single point with band energies (14 atoms, 24 k-points, bands at 15 k-points): 22 s on 4 vCPUs (Intel Xeon).", "r²SCAN+rVV10+SOC single point with band energies (14 atoms, 16 k-points, bands at 12 k-points): 16 s on 16 vCPUs (Intel Xeon).", "Together these used 17 vCPU-minutes."]}}